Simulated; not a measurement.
{"formula": "TlPbScCl6", "space_group": "P-31c", "property": "effective masses", "method": {"name": "r²SCAN+rVV10 without spin–orbit coupling or phonons, as the bare bands' conductivity masses, averaged over each edge's carriers at 300 K", "program": "The DFT code and BoltzTraP2 26.3.1"}, "notes": ["A carrier's mass is the harmonic mean over directions.", "The distance to the next band is the least at one k-point, among the states within 0.1 eV of the edge.", "Spin–orbit coupling on its heavy atoms can change the masses markedly.", "Coordinates of k are in the reciprocal axes of the conventional cell.", "The remaining notes are on the crystal's structure and ground state.", "The gap of a halide in r²SCAN+rVV10 is typically 25 to 35% too narrow, by our tests.", "With spin–orbit coupling a gap in r²SCAN+rVV10 is usually too narrow, so it needn't be nearer the real one than the gap without."], "caution": "Some of these results are doubtful; see the notes after them.", "structure": {"cell": {"a": 7.132, "c": 12.541}, "sites": [["Tl", "2b", 0, 0, 0], ["Pb", "2c", "1/3", "2/3", 0.25], ["Sc", "2d", "2/3", "1/3", 0.25], ["Cl", "12i", 0.0405, 0.392, 0.6337]], "relaxed_in": "r²SCAN+rVV10", "starting_structure": "a calculated one from the Alexandria database"}, "values": {"electron_mass_mₑ": 8.9, "electron_masses_by_direction_mₑ": {"in the ab plane": 16, "along c": 4.7}, "electron_density_of_states_mass_mₑ": 15, "effective_density_of_conduction_states_at_300_K_per_cm3": 1.4e+21, "conduction_bottom_at": "near k = (0.45, −0.22, 0.1)", "distance_to_the_next_conduction_band_eV": 0.0, "hole_mass_mₑ": 1.5, "hole_masses_by_direction_mₑ": {"in the ab plane": 1.1, "along c": 3.4}, "hole_density_of_states_mass_mₑ": 1.6, "effective_density_of_valence_states_at_300_K_per_cm3": 5e+19, "valence_top_at": "Γ", "distance_to_the_next_valence_band_eV": 0.0}, "ground_state": {"method": "r²SCAN+rVV10", "program": "dft", "energy_above_hull_meV_per_atom": 44, "magnetic_order": "none"}, "notes_on_the_results": {"on_the_method": {"known_error": "We have no test on bands as narrow as its electrons', whose masses depend strongly on the functional, and whose real carriers often hop as small polarons."}}, "run_times": {"this_property": ["r²SCAN+rVV10 single point with band energies, 5 runs (18 atoms, 32 k-points): from 4 s (bands at 18 k-points) to 21 s (bands at 320 k-points) on 16 vCPUs, summing to 63 s.", "r²SCAN+rVV10 single point with band energies (18 atoms, 32 k-points, bands at 1 k-point): 12 s on 4 vCPUs (Intel Xeon).", "BoltzTraP2, band interpolation and Boltzmann transport (18 atoms, 9 bands, 144 irreducible k-points): 4 s on 4 vCPUs (AMD EPYC).", "Together these used 18 vCPU-minutes."]}}